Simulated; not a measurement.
{"material": "amorphous Sb₂₈Ge₁₃Ga₆Te₅₃", "nominal_atomic_percent": {"Ga": 6.0, "Ge": 13.0, "Sb": 28.0, "Te": 53.0}, "how_its_cells_were_made": "A learned potential (a NEP) cooled 6 melts of about 100 atoms (starting temperature 1200 K) at 0.7 to 2.1 K/ps, under 0.3 GPa, and another, PET-MAD, annealed them. VASP, in r²SCAN+rVV10 without spin, then relaxed each glass's atoms and volume at 0 K. The melts were cooled under a load, which was chosen to bring six trial glasses near their measured densities. So fast a quench leaves more disorder than a real glass has, and the composition may really crystallise or unmix.", "cell": "Number 2 of 6. One cell's values scatter about the glass's.", "atoms_in_the_cell": {"Ga": 6, "Ge": 13, "Sb": 28, "Te": 53}, "structure": {"method": "A learned potential's quench, last relaxed in r²SCAN+rVV10 by our DFT code.", "cubic_cell_side_angstrom": 14.897, "positions_angstrom": {"Ga": [[5.64, 1.12, 11.7], [13.8, 4.09, 3.5], [14.84, 12.52, 0.5], [12.86, 2.37, 11.2], [6.16, 5.96, 4.0], [10.5, 5.42, 10.03]], "Ge": [[3.44, 13.86, 2.67], [8.12, 11.28, 1.99], [11.85, 11.8, 7.32], [9.21, 1.97, 11.74], [3.96, 6.59, 2.95], [4.46, 11.94, 8.96], [11.02, 6.17, 12.35], [1.92, 6.05, 1.55], [8.34, 8.2, 14.1], [7.4, 8.18, 9.62], [10.11, 8.28, 7.15], [12.38, 5.32, 6.69], [6.26, 9.81, 3.04]], "Sb": [[2.34, 10.07, 3.0], [3.34, 7.71, 10.55], [0.15, 9.38, 7.19], [13.24, 6.46, 14.11], [13.45, 2.92, 7.47], [7.71, 13.7, 13.92], [0.35, 11.62, 4.59], [10.03, 3.27, 3.82], [8.17, 11.12, 6.4], [12.07, 7.24, 3.27], [0.21, 4.12, 13.77], [2.76, 14.34, 13.43], [7.91, 14.04, 9.07], [11.7, 9.89, 14.73], [3.42, 5.82, 7.2], [1.8, 0.29, 6.45], [7.34, 0.51, 3.56], [4.02, 3.22, 4.14], [2.43, 6.09, 13.82], [5.95, 2.55, 1.95], [11.95, 13.89, 2.45], [1.65, 2.36, 9.96], [12.16, 14.3, 13.32], [6.6, 5.0, 12.04], [9.99, 0.09, 7.19], [0.66, 12.91, 9.42], [1.06, 9.51, 13.47], [10.45, 12.63, 0.33]], "Te": [[7.14, 8.15, 4.95], [2.21, 11.48, 7.33], [11.45, 2.24, 13.48], [14.03, 11.6, 13.08], [3.33, 14.39, 9.2], [4.56, 0.58, 4.91], [10.34, 8.83, 12.28], [12.14, 7.04, 8.67], [12.73, 2.02, 4.85], [10.98, 2.82, 9.35], [6.13, 7.8, 12.06], [14.34, 7.85, 11.88], [1.4, 3.13, 6.27], [4.81, 4.79, 14.49], [3.86, 4.4, 9.69], [14.07, 14.37, 7.48], [9.03, 5.11, 13.67], [2.51, 12.0, 0.53], [11.89, 4.79, 1.77], [9.68, 13.1, 5.08], [9.82, 8.56, 1.62], [9.78, 14.19, 11.43], [6.08, 13.01, 6.93], [13.44, 11.21, 2.37], [14.87, 7.84, 1.69], [3.26, 2.25, 12.3], [4.88, 8.41, 1.27], [9.62, 11.09, 8.82], [11.77, 9.67, 5.58], [13.51, 10.55, 9.23], [7.14, 10.69, 14.43], [9.76, 1.14, 1.87], [7.21, 1.81, 13.75], [14.28, 6.18, 5.08], [14.57, 0.39, 11.38], [14.63, 4.37, 10.82], [4.97, 8.2, 8.21], [13.97, 0.15, 0.69], [5.8, 4.37, 6.05], [3.18, 1.0, 0.79], [7.77, 4.74, 2.33], [1.1, 7.16, 8.67], [6.71, 1.71, 9.4], [10.16, 6.05, 5.38], [0.83, 14.28, 3.8], [1.0, 3.59, 1.99], [4.47, 11.34, 4.33], [6.34, 13.44, 1.6], [8.45, 2.18, 6.11], [2.74, 7.87, 4.89], [2.82, 10.39, 11.39], [5.34, 13.42, 12.22], [8.01, 5.56, 9.2]]}}, "density": {"method": "The volume that VASP's r²SCAN+rVV10 gave after the learned potential's quench.", "known_error": "It was about 4% under the measured density in 32 chalcogenide glasses and films.", "g_per_cm3": 5.79}, "thermal_conductivity": {"method": "Calculated by the harmonic theory of Allen and Feldman, in r²SCAN+rVV10 without spin, by our plane-wave PAW DFT code. That relaxed the cell's atoms again at its volume, to 0.003 eV/Å, and found its force constants by perturbation theory, at 420 eV and Γ. They were interpolated to 4×4×4 wavevectors, with the long-ranged forces of the Born charges. A mode's diffusivity sums its couplings to the others by the heat flux, and we gave that sum's delta function a Gaussian's standard deviation of 0.3 meV, which is four spacings of the lower half of the modes. The modes have Bose–Einstein statistics, and the structure is frozen at every temperature. Anharmonicity, the long free paths of sound waves, any electrons' heat and a film's interfaces are left out.", "known_error": "It usually reads low, and it failed its check on changes. For about 35 chalcogenide glasses and films at room temperature, it gave a median of about 0.75 of the measured value, and 0.6 to 1.15 for eight in ten. Most bulk selenides read about 0.7, as did Ge₂Sb₂Te₅, the best-measured film, while one laboratory's films and two Te-rich glasses mostly read high. It followed the changes among bulk Ge–Ga–Se glasses, but among like tellurides it did worse than assuming none. Other temperatures are unchecked, and many such glasses soften or crystallise below 600 K.", "at_300_k_w_per_m_k": 0.182, "along_x_y_and_z_at_300_k_w_per_m_k": [0.198, 0.177, 0.171], "by_temperature_w_per_m_k": {"100 K": 0.169, "150 K": 0.177, "200 K": 0.18, "250 K": 0.181, "300 K": 0.182, "400 K": 0.182, "500 K": 0.183, "600 K": 0.183}}, "dielectric_response": {"method": "Perturbation theory in r²SCAN+rVV10 by our DFT code, on one shifted k-point, with the ions' part from the harmonic modes at Γ. One soft mode can dominate that part in a cell.", "known_error": "These weren't checked against measurements, and defect levels in a quenched cell's gap can inflate them. In 99 chalcogenide cells the electronic constant was a median 6% above that of a method in VASP, and the static one 9%. In this cell, the program warned that the k-points may be too few for this response.", "electronic_dielectric_constant": 20.5, "static_dielectric_constant": 45.2, "mean_born_charges_e": {"Ga": 2.46, "Ge": 2.16, "Sb": 3.2, "Te": -2.5}}, "notes_on_the_results": {"remarks": ["1 of the 6 melts showed Bragg peaks at first, and ended amorphous only when cooled again, faster."]}, "run_times": ["r²SCAN+rVV10 relaxation, perturbation theory with a field and Allen–Feldman sums in our DFT code (100 atoms): 4,480 s on 16 vCPUs (AMD EPYC)."]}